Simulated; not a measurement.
{"formula": "Ru2TiSi", "space_group": "Fm-3m", "property": "relaxed structure and ground state", "method": {"name": "BLYP", "program": "dft", "in_general": "The crystal is relaxed with density functional theory in a plane-wave PAW code, using BLYP, a GGA functional, with spin. DFT starts from a learned potential's guess (PET-MAD or PET-OMat) where that lies near the starting structure, and from the starting structure too where the guess goes far. A few collinear magnetic orders are tried wherever a moment survives, and the relaxation keeps the starting symmetry unless such an order lowers it. All this is at 0 K, for perfectly ordered crystals, without zero-point energy, spin–orbit coupling, a Hubbard U or long-range dispersion forces."}, "values": {"volume_Å3_per_atom": 14.04, "density_g_per_cm3": 8.23, "formation_energy_eV_per_atom": -0.732, "band_gap_eV": 0.0, "magnetic_order": "none"}, "structure": {"cell": {"a": 6.078}, "sites": [["Ru", "8c", 0.25, 0.25, 0.25], ["Ti", "4a", 0, 0, 0], ["Si", "4b", 0.5, 0.5, 0.5]], "relaxed_in": "BLYP", "starting_structure": "a calculated one from the Materials Cloud three-dimensional crystals database, as copied in the data set Massive Atomic Diversity", "before_relaxation": {"space_group": "Fm-3m", "cell": {"a": 5.933}, "sites": [["Ru", "8c", 0.25, 0.25, 0.25], ["Ti", "4a", 0, 0, 0], ["Si", "4b", 0.5, 0.5, 0.5]]}}, "notes_on_the_results": {"notes": ["Relaxed Ru₂TiSi: space group Fm-3m, 4 atoms in the primitive cell, 14.04 Å³ per atom, 8.23 g/cm³", "Neighbours: Ru has 4 Si at 2.63 Å, 4 Ti at 2.63 Å and 6 Ru at 3.04 Å. Ti has 8 Ru at 2.63 Å and 6 Si at 3.04 Å. Si has 8 Ru at 2.63 Å and 6 Ti at 3.04 Å.", "Formation energy: −0.732 eV per atom, from hcp Ru (space group P6_3/mmc), hcp Ti (space group P6_3/mmc) and Si (space group Fd-3m).", "Magnetism: no moments. No lower state came from starting with parallel spins.", "Band gap (BLYP): none, or under 0.05 eV, as the valence and conduction bands touch or nearly do. They are at most 0.03 eV apart, and the search goes no further. The density of states at the Fermi level, averaged over about 0.1 eV, is under 0.02 per eV per atom."]}, "run_times": {"this_calculation": ["The learned potential PET-MAD, first guess at the structure, which DFT may not use (4 atoms): 12 s on 4 vCPUs (Intel Xeon).", "BLYP single point, 4 runs (4 atoms): from 2 s (6×6×6 k-mesh, spin-polarised) to 3 s (8×8×8 k-mesh, spin-polarised, light settings) on 4 vCPUs (AMD EPYC), summing to 11 s.", "BLYP relaxation, 2 runs (4 atoms): 4 s (9×9×9 k-mesh, 5 steps) and 7 s (16×16×16 k-mesh, 4 steps) on 4 vCPUs (AMD EPYC).", "BLYP single point with band energies, 3 runs (4 atoms, 9×9×9 k-mesh): from 3 s (bands at 5 k-points) to 5 s (bands at 413 k-points) on 4 vCPUs (AMD EPYC), summing to 12 s.", "Together these used 3.1 vCPU-minutes."]}}